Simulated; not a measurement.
{"formula": "CaScF5", "space_group": "C2/c", "property": "dielectric response", "method": {"name": "r²SCAN perturbation theory, at 0 K", "program": "dft", "known_error": "In our tests against measurements, in r²SCAN, electronic permittivities under 5, in transition metals' compounds, were typically 10% off (4 crystals), and static ones under 20 were 4% off (85, mostly measured at room temperature)."}, "notes": ["The indices and the reflectance, at normal incidence, hold well below the gap and above the vibrations, and the polarisability is by Clausius and Mossotti's relation. A single permittivity is a mean over directions, and the single index and the reflectance follow from the mean electronic permittivity. The principal indices are listed lowest first, and the birefringence is their spread.", "Tensors have x along a and y in the plane of a and b, and a Born tensor is that of the atom at its site's listed position, with a row for each direction of the field. An element's sites are numbered in the structure's order.", "The listed frequencies are harmonic, at Γ and transverse, with each degenerate set given once. Stability away from Γ wasn't calculated.", "The remaining notes are on the crystal's structure and ground state.", "The gap of a halide in r²SCAN is typically 25 to 35% too narrow, by our tests."], "structure": {"cell": {"a": 9.204, "b": 6.637, "c": 7.815, "beta": 115.09}, "sites": [["Ca", "4e", 0, 0.4581, 0.25], ["Sc", "4a", 0, 0, 0], ["F", "4e", 0, 0.0909, 0.25], ["F", "8f", 0.0122, 0.3008, 0.9672], ["F", "8f", 0.236, 0.0239, 0.6225]], "relaxed_in": "r²SCAN", "starting_structure": "a calculated one from the Alexandria database"}, "values": {"static_permittivity": 7.93, "electronic_permittivity": 2.11, "ionic_permittivity": 5.82, "refractive_index": 1.45, "principal_refractive_indices": [1.431, 1.452, 1.47], "birefringence": 0.039, "reflectance_below_the_gap": 0.034, "electronic_polarisability_Å3_per_formula_unit": 6.95, "static_permittivity_tensor": [[6.25, 0, -1.51], [0, 8.76, 0], [-1.51, 0, 8.78]], "electronic_permittivity_tensor": [[2.14, 0, 0.04], [0, 2.11, 0], [0.04, 0, 2.07]], "born_charges_e": [{"site": "Ca", "mean": 2.46, "tensor": [[2.59, 0, 0.11], [0, 2.41, 0], [0.13, 0, 2.37]]}, {"site": "Sc", "mean": 3.57, "tensor": [[3.66, -0.2, 0.15], [-0.11, 3.58, 0.11], [0.13, 0.19, 3.48]]}, {"site": "F1", "mean": -1.22, "tensor": [[-0.86, 0, 0.56], [0, -0.99, 0], [0.56, 0, -1.81]]}, {"site": "F2", "mean": -1.19, "tensor": [[-0.76, -0.12, 0.17], [-0.09, -1.78, 0.15], [0.17, 0.18, -1.03]]}, {"site": "F3", "mean": -1.21, "tensor": [[-1.93, -0.12, -0.58], [-0.08, -0.72, -0.03], [-0.58, -0.04, -0.99]]}], "infrared_active_frequencies_cm-1": [89, 101, 108, 130, 154, 159, 166, 184, 208, 223, 229, 254, 264, 299, 337, 429, 433, 446, 489, 503, 547], "permittivity_that_each_adds": [0.01, 0.16, 0.98, 0.99, 0.34, 0.04, 0.05, 0.45, 0.27, 0.53, 0.29, 0.03, 0.4, 0.02, 0.06, 0.0, 0.12, 0.39, 0.17, 0.49, 0.01], "other_optical_frequencies_cm-1": [50, 57, 74, 140, 177, 182, 193, 217, 218, 239, 251, 269, 289, 434, 437, 468, 552, 590], "highest_polar_longitudinal_frequency_cm-1": 674}, "ground_state": {"method": "r²SCAN", "program": "dft", "energy_above_hull_meV_per_atom": 35, "magnetic_order": "none"}, "notes_on_the_results": {"notes": ["Of the 5.82 that the ions add to the mean permittivity, 0.99 comes from the vibration at 130 cm⁻¹ (kinetic energy 83% F and 13% Ca), 0.98 from that at 108 cm⁻¹ (79% F and 21% Ca) and 0.53 from that at 223 cm⁻¹ (69% F and 22% Ca). The lowest vibration that adds 0.1 or more is at 101 cm⁻¹ (96% F), and adds 0.16. The polar vibrations' mean frequency, weighted by what each adds and taken over inverse squares, is 161 cm⁻¹.", "The lowest optical vibration's kinetic energy is 100% F, and the highest one's 97% F.", "The structure's symmetry forbids piezoelectricity."]}, "run_times": {"this_property": ["r²SCAN DFPT Γ-point phonons, permittivity and Born charges with their ground state (14 atoms, 48 k-points, further k-points of its own for the field's response): 18 s on 16 vCPUs (AMD EPYC)."]}}